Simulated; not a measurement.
{"formula": "CaAg4Br8", "space_group": "R-3m", "property": "band gap", "method": {"name": "HSE06, without phonons or spin–orbit coupling", "program": "dft", "known_error": "In our tests HSE06 and r²SCAN disagreed on which magnets are half-metals, as on Co₂MnSi and Co₂FeSi, and we have no test of one spin's gap against measurement."}, "notes": ["HSE06 exaggerates a metal's splitting of the spins, and can make a half-metal of one that really has no such gap, or no moments.", "The calculation keeps the crystal's symmetry, so it could miss a gap that needs orbitals or charges to order, or atoms to pair.", "The remaining notes are on the crystal's structure and ground state.", "Without a U, r²SCAN+rVV10 can turn an insulating oxide or halide with moments into a metal.", "r²SCAN+rVV10 can give a metal moments that are too large, or that the real one lacks, and can choose the wrong order."], "structure": {"cell": {"a": 7.979, "c": 19.69}, "sites": [["Ag", "3a", 0, 0, 0], ["Ag", "9e", 0.5, 0, 0], ["Ca", "3b", 0, 0, 0.5], ["Br", "6c", 0, 0, 0.2623], ["Br", "18h", 0.1695, 0.8305, 0.5826]], "relaxed_in": "r²SCAN+rVV10", "starting_structure": "a calculated one from the Alexandria database"}, "values": {"band_gap_eV": 0.0, "gap_of_one_spin_eV": 4.19, "sizes_of_the_largest_moments_within_atomic_spheres_μB": {"Br": 0.34, "Ag": 0.21}}, "ground_state": {"method": "r²SCAN+rVV10", "program": "dft", "energy_above_hull_meV_per_atom": 58, "band_gap_eV": 0.0, "magnetic_order": "ferromagnetic"}, "notes_on_the_results": {"notes": ["It is a half-metal in HSE06: the majority spin has a gap of 4.19 eV, with the Fermi level about 0.3 eV above the gap's lower edge.", "In r²SCAN+rVV10 it isn't a half-metal."]}, "run_times": {"this_property": ["HSE06 single point with band energies (13 atoms, 50 k-points, bands at 8 k-points, spin-polarised): 2.0 min on 16 vCPUs (Intel Xeon).", "PBEsol+U single point (13 atoms, 2×2×2 k-mesh, spin-polarised): 9 s on 4 vCPUs (Intel Xeon).", "HSE06 single point (13 atoms, 50 k-points, spin-polarised): 61 s on 16 vCPUs (Intel Xeon).", "Together these used 49 vCPU-minutes."]}}